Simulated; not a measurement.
{"formula": "AgZn6Ga5", "space_group": "Pmmm", "property": "orbital make-up of the electronic states", "method": {"name": "r²SCAN, with Löwdin's projections of the states", "program": "our DFT code", "known_error": "In our tests on 61 crystals, our DFT code and VASP agreed within 0.05 eV on a centre and 1 point on a share nine times in ten, but another choice of orbitals often changes a share by 10 to 60% of itself, and typically moves a centre by 0.1 eV, or by 0.3 for an early metal's d and 0.7 for a metal's p."}, "notes": ["Our DFT code projects the states on free atoms' orbitals, made orthogonal by Löwdin's method, and our own script averages over energy, so counts and shares are approximate.", "A shell's centre is the mean energy of the middle 80% of its filled states, over all its element's atoms, and its marks are the means around their 10% and 90% points. Its count includes its share of the bonds, so a formally empty shell has one too.", "In our tests against measurement (in arXiv:1505.05245 and arXiv:2007.11150), r²SCAN put the d states of Zn and Cd 1.6 to 3.2 eV too high.", "Energies are from the Fermi level, and states are counted down to −12 eV, or −17 for Zn 3d, Ga 4s and Ga 4p. A shell may have gaps between its marks, so its centre is a mean and needn't be a level. Weight in a distant band can pull a mark far out, and the centre too.", "Densities of states are of both spins, and are converged to about 5%, except beside narrow peaks and in dips. Those at the Fermi level are averaged over about 0.1 eV, so beside a steep edge they take in its tail.", "The rest of the states lies in shells that aren't named, such as most elements' outer s, or in no orbital, as between the atoms. Most metals' empty p shells aren't projected on, so their neighbours' counts and shares take in part of that weight."], "caution": "The crystal's structure or ground state is in some doubt; see the notes after the results.", "structure": {"cell": {"a": 4.023, "b": 6.14, "c": 8.097}, "sites": [["Ag", "1a", 0, 0, 0], ["Zn", "2s", 0.5, 0, 0.2475], ["Zn", "4u", 0, 0.3, 0.2476], ["Ga", "1c", 0, 0, 0.5], ["Ga", "2o", 0.5, 0.3002, 0], ["Ga", "2p", 0.5, 0.2987, 0.5]], "relaxed_in": "r²SCAN", "starting_structure": "a calculated one from the Alexandria database"}, "values": {"filled_shells": {"Ag 4d": {"electrons_per_atom": 9.8, "centre_eV": -5.84, "lower_mark_eV": -7.3, "upper_mark_eV": -4.5}, "Zn 3d": {"electrons_per_atom": 10.0, "centre_eV": -7.78, "lower_mark_eV": -8.3, "upper_mark_eV": -7.2}, "Ga 4s": {"electrons_per_atom": 1.3, "centre_eV": -6.49, "lower_mark_eV": -10.1, "upper_mark_eV": -1.7}, "Ga 4p": {"electrons_per_atom": 2.7, "centre_eV": -3.93, "lower_mark_eV": -8.5, "upper_mark_eV": -0.8}}, "states_at_the_fermi_level_per_eV_per_atom": 0.25, "mean_states_per_eV_per_atom_in_ranges_from_the_fermi_level": {"−1.5 to 0 eV": 0.29, "−0.3 to 0 eV": 0.27, "0 to 0.3 eV": 0.26, "0 to 1.5 eV": 0.28}, "shares_at_the_fermi_level_percent": {"Ga 4p": 49, "Ga 4s": 12, "Ag 4d": 2, "Zn 3d": 2, "the rest": 35}, "states_at_the_fermi_level_per_eV_per_atom_of_its_element": {"Ag 4d": 0.055, "Zn 3d": 0.009, "Ga 4s": 0.076, "Ga 4p": 0.3}}, "ground_state": {"method": "r²SCAN", "program": "our DFT code", "energy_above_hull_meV_per_atom": 90, "magnetic_order": "none"}, "notes_on_the_results": {"notes": ["Within 1.5 eV of the Fermi level the density of states, per eV and atom and averaged over about 0.1 eV, is highest (0.33) at the lower end of that range. Within 1.5 eV of the Fermi level it is lowest (0.25) at the Fermi level.", "The remaining notes are on the crystal's structure and ground state.", "The crystal's relaxation moved far from the starting structure.", "The crystal's relaxation began in space group P2/m with 12 atoms in the primitive cell, and ended within 0.03 Å of the higher symmetry of space group Pmmm."]}, "run_times": {"this_property": ["Our DFT code, r²SCAN single point with density of states (12 atoms, 270 k-points, 1,408-point k-mesh for the density of states): 33 s on 16 vCPUs (AMD EPYC)."]}}